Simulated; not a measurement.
{"formula": "Sr2ScZrO6", "space_group": "P2_1/c", "property": "magnetic ground state among collinear orders", "method": {"name": "r²SCAN", "program": "dft", "known_error": "On oxides and halides that come out as metals without a U in our tests, it told rightly whether a magnet has a net moment or is an antiferromagnet in 25 of 44, and gave moments to 32 of 38 that have no magnetic order. Its competing phases and elements may have used any of our builds. Put on one zero, their energies agreed within 0.13 meV per atom in nine of ten, but about one magnetic run in fifty ended in another state."}, "notes": ["The moments are spins alone, and a site's is that within a sphere whose radius is about 0.4 of its atom's shortest bond.", "A label such as O1 counts that element's sites, in the structure's order.", "r²SCAN can give a metal moments that are too large, or that the real one lacks, and can choose the wrong order."], "caution": "Some of these results are doubtful; see the notes after them.", "structure": {"cell": {"a": 5.78, "b": 5.831, "c": 10.018, "beta": 125.13}, "sites": [["Sr", "4e", 0.2423, 0.0311, 0.7494], ["Sc", "2a", 0, 0, 0], ["Zr", "2d", 0.5, 0, 0.5], ["O", "4e", 0.1799, 0.2166, 0.4635], ["O", "4e", 0.2468, 0.7181, 0.4625], ["O", "4e", 0.3208, 0.018, 0.2504]], "relaxed_in": "r²SCAN", "starting_structure": "a calculated one from the Alexandria database"}, "values": {"magnetic_order": "ferromagnetic", "kind_of_order_is_decided_in_this_method": true, "net_moment_μB_per_formula_unit": 1.0, "magnetisation_T": 0.084, "site_moments_μB": {"O1": 0.16, "O2": 0.17, "O3": 0.17}, "spin_polarisation_at_fermi_level_percent": -100, "whole_band_gap_of_the_insulating_spin_eV": 5.0, "list_of_orders": [{"order": "parallel spins", "energy_meV_per_magnetic_atom": 0}, {"order": "spins opposed in all of the O2–O2 pairs at 4.56 Å (0.2 μB on only 1/3 of the O)", "energy_meV_per_magnetic_atom": 6.0}, {"order": "spins opposed in all of the O1–O1 pairs at 4.57 Å (0.2 μB on only 1/3 of the O)", "energy_meV_per_magnetic_atom": 6.4}]}, "ground_state": {"method": "r²SCAN", "program": "dft", "energy_above_hull_meV_per_atom": 83}, "notes_on_the_results": {"notes": ["By their coarse meshes of k-points, the list's energies can be several meV off.", "The polarisation is averaged over about 0.1 eV, and is negative since it favours the minority spin.", "This is the lowest state found from 33 collinear starts. The list's distances and energies, per O, are from rougher runs with fewer k-points, on the structure relaxed from parallel spins. With the full k-points, and relaxed only where that promised a gain, the best other state lies 6.1 meV per O higher. The list leaves out the state without moments, which lies at +10.7.", "It is a half-metal, with its gap in the majority spin. The crystal's carriers and moments are those of holes in its anions' p bands. A functional without exact exchange spreads such holes too far, and so can a hybrid on the same symmetric structure. A real crystal would probably trap them, on single anions or in bonds between two, and not be a magnetic metal."]}}